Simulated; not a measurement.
{"formula": "Na2PdNpO6", "space_group": "R-3", "property": "Bader charges", "method": {"name": "r²SCAN, with Bader's analysis of the density", "program": "our DFT code", "known_error": "In our tests on over 100 crystals, our DFT code's and VASP's mean charges of an element differed by 0.01 e in the median, and by about 0.3 e at most, in perchlorates, where our DFT code's match a calculation with all the electrons."}, "notes": ["A Bader charge is not an oxidation state: in a salt it's usually smaller, and in an alloy it also counts how the atoms share the space.", "Our own script averages the atoms' charges, and gives any maximum of the density on a bond between two like atoms of a non-metal or metalloid to those atoms.", "The values leave out spin–orbit coupling.", "The remaining notes are on the crystal's structure and ground state.", "A partly filled 5f shell has several states in r²SCAN, and a calculation can end in one that is up to 0.1 eV per atom above the lowest, with another gap and another ranking of the magnetic orders.", "The ground state's moments on neptunium are the spins alone, without the orbital moments that spin–orbit coupling brings. The real moments on neptunium, and their order, may be quite different, or they may vanish.", "r²SCAN puts the filled 5f levels of neptunium too high and the empty ones too low, so the real gap may be much wider than r²SCAN's, as it was by 1.5 to 2 eV in our tests of three dioxides.", "r²SCAN can choose the wrong magnetic order, or give one to a crystal that really has none."], "structure": {"cell": {"a": 5.57, "c": 13.642}, "sites": [["Na", "6c", 0, 0, 0.25], ["Pd", "3a", 0, 0, 0], ["Np", "3b", 0, 0, 0.5], ["O", "18f", 0.0042, 0.4247, 0.7486]], "relaxed_in": "r²SCAN", "starting_structure": "a calculated one from the Alexandria database"}, "values": {"mean_charges_e": {"Na": 0.89, "Pd": 1.58, "Np": 2.78, "O": -1.02}, "mean_basin_volumes_Å3": {"Na": 8.3, "Pd": 10.9, "Np": 13.8, "O": 13.5}}, "ground_state": {"method": "r²SCAN", "program": "our DFT code", "energy_above_hull_meV_per_atom": 45, "magnetic_order": "antiferromagnetic"}, "run_times": {"this_property": ["Our DFT code, r²SCAN single point with Bader charges (20 atoms, 200 k-points, spin-polarised): 2.1 min on 16 vCPUs (Intel Xeon)."]}}